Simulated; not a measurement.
{"formula": "BeSiN2", "space_group": "I-42d", "property": "Seebeck coefficient against doping and temperature", "of": {"carriers": "holes"}, "method": {"name": "Boltzmann equation at a constant relaxation time, on HSE06's bands with spin–orbit coupling, as our own script fitted them to its levels and r²SCAN's", "program": "The DFT code and BoltzTraP2 26.3.1", "known_error": "In our only tests with gaps over 1 eV in r²SCAN, on three oxides and TiCoSb, whose gaps reach 2.2 eV, it fell short of all 14 measured coefficients, typically by a third."}, "notes": ["BoltzTraP2 interpolated the bands from 483 k-points that symmetry leaves distinct, and misses further points near the edges by about 1 meV.", "Each mass is that of one parabolic band with as many holes and the same conductivity or Seebeck coefficient.", "The values without an axis are for grains of all orientations side by side.", "While one sign of carrier conducts, the coefficient depends on how the relaxation time changes with energy, and not on its length. The second set of values has scattering in proportion to the density of states, which in doped crystals missed measurements by more, nearly always falling short, and sometimes had the wrong sign.", "Doping only moves the Fermi level in the static crystal's bands, which is crude at 10²¹ per cm³. Phonon drag and polarons are left out, and whether the crystal can be so doped or so heated isn't calculated.", "The remaining notes are on the crystal's structure and ground state.", "The gap in r²SCAN is typically 20 to 30% too narrow, by our tests."], "caution": "Some of these results are doubtful; see the notes after them.", "values": {"net_doping_per_cm3": [1e+18, 1e+19, 1e+20, 1e+21], "seebeck_coefficient_microvolt_per_K": {"300 K": [704, 506, 310, 128], "600 K": [786, 588, 390, 198], "900 K": [834, 635, 437, 243]}, "seebeck_coefficient_with_scattering_by_density_of_states_microvolt_per_K": {"300 K": [639, 442, 255, 99], "600 K": [741, 543, 346, 161], "900 K": [790, 592, 395, 202]}, "seebeck_coefficient_by_axis_microvolt_per_K": {"a": {"300 K": [706, 508, 311, 129], "600 K": [787, 589, 391, 199], "900 K": [834, 635, 437, 242]}, "c": {"300 K": [702, 504, 308, 127], "600 K": [785, 586, 389, 197], "900 K": [833, 635, 437, 243]}}, "conductivity_over_relaxation_time_1e18_per_ohm_m_s": {"300 K": [0.026, 0.26, 2.6, 26], "600 K": [0.025, 0.25, 2.5, 24], "900 K": [0.024, 0.24, 2.4, 23]}, "conductivity_over_relaxation_time_by_axis_1e18_per_ohm_m_s": {"a": {"300 K": [0.026, 0.26, 2.6, 26], "600 K": [0.025, 0.25, 2.5, 25], "900 K": [0.024, 0.24, 2.4, 23]}, "c": {"300 K": [0.027, 0.27, 2.7, 26], "600 K": [0.025, 0.25, 2.5, 24], "900 K": [0.023, 0.23, 2.3, 23]}}, "fermi_level_below_the_valence_band_top_eV": {"300 K": [-0.14, -0.08, -0.02, 0.07], "600 K": [-0.34, -0.22, -0.1, 0.04], "900 K": [-0.56, -0.38, -0.2, -0.01]}, "conductivity_mass_in_electron_masses": {"300 K": [1.1, 1.1, 1.1, 1.1], "600 K": [1.1, 1.1, 1.1, 1.2], "900 K": [1.2, 1.2, 1.2, 1.2]}, "seebeck_mass_in_electron_masses": {"300 K": [5.1, 5.1, 5.1, 4.9], "600 K": [4.8, 4.8, 4.8, 4.7], "900 K": [4.6, 4.6, 4.6, 4.6]}, "highest_power_factor_over_relaxation_time_1e10_W_per_m_K2_s": {"300 K": 43, "600 K": 96, "900 K": 140}, "doping_at_that_power_factor_per_cm3": {"300 K": 7e+20, "600 K": 1e+21, "900 K": 1e+21}, "seebeck_coefficient_at_that_power_factor_microvolt_per_K": {"300 K": 150, "600 K": 198, "900 K": 243}, "gap_of_these_bands_eV": 4.86}, "structure": {"cell": {"a": 4.051, "c": 8.116}, "sites": [["Be", "4a", 0, 0, 0], ["Si", "4b", 0, 0, 0.5], ["N", "8d", 0.2558, 0.25, 0.125]], "relaxed_in": "r²SCAN", "starting_structure": "a calculated one from the Alexandria database"}, "ground_state": {"method": "r²SCAN", "program": "dft", "energy_above_hull_meV_per_atom": 0, "magnetic_order": "none"}, "notes_on_the_results": {"notes": ["The bands are r²SCAN's, corrected by a fit to HSE06's own levels at 60 k-points. Near the edges the fit misses a point that is left out of it by about 1 meV, on average.", "The bands have a gap of 4.86 eV, against a gap of 4.20 eV in r²SCAN with spin–orbit coupling.", "Within 0.3 eV of their top, the valence bands have maxima at Γ (one valley, shared by 2 bands) and at Γ (one valley, 0.03 eV lower).", "The highest power factor is sought among the dopings of 10¹⁷ to 10²¹ per cm³ that give the coefficient the carriers' own sign, and leave the Fermi level within 0.5 eV of the gap. At 600 and 900 K it is still rising at one of those limits."]}, "run_times": {"this_property": ["r²SCAN+SOC single point with band energies, 3 runs (8 atoms, 128 k-points): from 7 s (bands at 66 k-points) to 14 s (bands at 249 k-points) on 16 vCPUs (AMD EPYC), summing to 33 s.", "r²SCAN+SOC single point with band energies, 2 runs (8 atoms, 128 k-points): 7 s (bands at 12 k-points) and 7 s (bands at 7 k-points) on 4 vCPUs (AMD EPYC).", "Gaussian-process model of a hybrid's correction to the bands, 3 runs: 2 to 3 s each on 4 vCPUs (AMD EPYC), summing to 8 s.", "HSE06+SOC single point with band energies, 2 runs (8 atoms, 75 k-points, light settings): 31 s (bands at 28 k-points) and 33 s (bands at 20 k-points) on 16 vCPUs (AMD EPYC).", "BoltzTraP2, band interpolation and Boltzmann transport (8 atoms, 12 bands, 483 irreducible k-points): 11 s on 4 vCPUs (AMD EPYC).", "BoltzTraP2, band interpolation and search for valleys (8 atoms, 12 bands, 483 irreducible k-points): 6 s on 4 vCPUs (AMD EPYC).", "Together these used 28 vCPU-minutes."]}}